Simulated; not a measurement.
{"formula": "C19H17NS2", "space_group": "P-1", "property": "band gap", "method": {"name": "HSE06, without phonons or spin–orbit coupling, but for the values that name the coupling", "program": "dft", "known_error": "In our tests on crystals of molecules or rare-gas atoms, HSE06's gap was 2 to 4.6 eV narrower than our G₀W₀'s and 3.8 narrower than one measured band gap, though 0.3 above one edge of absorption."}, "notes": ["HSE06's band edges were sought on its k-mesh, at points where the ground state's bands lie at or near their edges, and where its own levels pointed to a narrower gap. So a place that symmetry doesn't fix is usually taken from those bands, and is only rough.", "Coordinates of k are in the reciprocal axes of the conventional cell."], "structure": {"cell": {"a": 8.71, "b": 10.179, "c": 10.097, "alpha": 100.75, "beta": 113.92, "gamma": 98.44}, "sites": [["C", "2i", -0.0104, 0.3788, 0.0937], ["C", "2i", -0.012, 0.4694, 0.2143], ["C", "2i", 0.0394, 0.1076, 0.3327], ["C", "2i", 0.1606, 0.0154, 0.3386], ["C", "2i", 0.1444, 0.3515, 0.1012], ["C", "2i", 0.1417, 0.5323, 0.3453], ["C", "2i", 0.2383, 1.0051, 0.2415], ["C", "2i", 0.2353, 0.1638, 0.7606], ["C", "2i", 0.2966, 0.8621, 0.4532], ["C", "2i", 0.2984, 0.4165, 0.2306], ["C", "2i", 0.2972, 0.5059, 0.3521], ["C", "2i", 0.273, 0.0907, 0.8694], ["C", "2i", 0.3495, 0.9188, 0.2537], ["C", "2i", 0.318, 0.7834, 0.5679], ["C", "2i", 0.38, 0.846, 0.3617], ["C", "2i", 0.3486, 0.2884, 0.7883], ["C", "2i", 0.423, 0.1459, 0.0063], ["C", "2i", 0.4649, 0.7302, 0.9678], ["C", "2i", 0.5003, 0.6586, 0.0773], ["H", "2i", 0.0049, 0.8964, 0.581], ["H", "2i", 0.1026, 0.2148, 0.3503], ["H", "2i", 0.1316, 0.5063, 0.7925], ["H", "2i", 0.1304, 0.6691, 0.0078], ["H", "2i", 0.1456, 0.2819, 0.0063], ["H", "2i", 0.1193, 0.1245, 0.6551], ["H", "2i", 0.2086, 0.0624, 0.1576], ["H", "2i", 0.3165, 0.8466, 0.6673], ["H", "2i", 0.3172, 0.3439, 0.7024], ["H", "2i", 0.3482, 0.6911, 0.862], ["H", "2i", 0.4125, 0.9069, 0.1805], ["H", "2i", 0.4173, 0.5562, 0.4523], ["H", "2i", 0.4116, 0.5627, 0.058], ["H", "2i", 0.4203, 0.3976, 0.2365], ["H", "2i", 0.4677, 0.779, 0.3748], ["H", "2i", 0.4382, 0.7496, 0.6025], ["H", "2i", 0.4531, 0.0901, 0.0915], ["N", "2i", 0.1886, 0.945, 0.4415], ["S", "2i", 0.1314, 0.6369, 0.5009], ["S", "2i", 0.1472, 0.9293, 0.8486]], "relaxed_in": "r²SCAN+rVV10", "starting_structure": "a measured one from the Crystallography Open Database"}, "values": {"band_gap_eV": 4.03, "gap_type": "indirect, but nearly direct", "valence_top_at": "near k = (−0.36, 0.19, 0.14)", "conduction_bottom_at": "zone-boundary point k = (0, 0.5, 0)", "least_direct_gap_eV": 4.06, "least_direct_gap_at": "zone-boundary point k = (0, 0.5, 0)", "band_gap_with_spin_orbit_eV": 4.03}, "ground_state": {"method": "r²SCAN+rVV10", "program": "dft", "energy_above_hull_meV_per_atom": 171, "band_gap_eV": 3.21, "magnetic_order": "none"}, "notes_on_the_results": {"notes": ["Spin–orbit coupling doesn't change the gap in r²SCAN on this structure, and so is taken not to change HSE06's.", "The remaining notes are on the crystal's structure and ground state.", "Its volume ends 5% smaller than in the measured structure from which it began. The calculation leaves out thermal and zero-point expansion."]}, "run_times": {"this_property": ["HSE06 single point with band energies (78 atoms, 8 k-points, bands at 7 k-points): 46 s on 32 vCPUs (Intel Xeon).", "r²SCAN single point, 2 runs (78 atoms): 13 s (60 k-points) and 19 s (18 k-points) on 16 vCPUs.", "r²SCAN single point with band energies, 3 runs (78 atoms, 18 k-points): from 21 s (bands at 15 k-points) to 2.3 min (bands at 75 k-points) on 16 vCPUs (Intel Xeon), summing to 3.5 min.", "r²SCAN+SOC single point with band energies (78 atoms, 18 k-points, with a search for the band edges over many further k-points): 60 s on 16 vCPUs (Intel Xeon).", "Together these used 1.8 vCPU-hours.", "Of these, the runs added for a study of the band edges with spin–orbit coupling (methods run: r²SCAN, r²SCAN+SOC) used 81 vCPU-minutes.", "A calculation may also rest on runs that weren't added for it."]}}